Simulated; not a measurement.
{"formula": "Zn2VO4", "space_group": "P4_122", "property": "Bader charges", "method": {"name": "r²SCAN+U (U = 1 eV on V), with Bader's analysis of the density", "program": "our DFT code", "known_error": "In our tests on over 100 crystals, our DFT code's and VASP's mean charges of an element differed by 0.01 e in the median, and by about 0.3 e at most, in perchlorates, where our DFT code's match a calculation with all the electrons."}, "notes": ["A Bader charge is not an oxidation state: in a salt it's usually smaller, and in an alloy it also counts how the atoms share the space.", "Our own script averages the atoms' charges, and gives any maximum of the density on a bond between two like atoms of a non-metal or metalloid to those atoms.", "The remaining notes are on the crystal's structure and ground state.", "r²SCAN+U can choose the wrong magnetic order, or give one to a crystal that really has none.", "A U can give moments to a compound with one d electron that really has none, as it does the metal SrVO₃, and VO₂, whose ions really pair."], "structure": {"cell": {"a": 5.943, "c": 8.365}, "sites": [["Zn", "4a", 0, 0.2468, 0], ["Zn", "4c", 0.2524, 0.2524, 0.375], ["V", "4b", 0.5, 0.2437, 0], ["O", "8d", 0.0264, 0.269, 0.7501], ["O", "8d", 0.2695, 0.486, 0.9828]], "relaxed_in": "r²SCAN+U (U = 1 eV on V)", "starting_structure": "a calculated one from the Alexandria database"}, "values": {"mean_charges_e": {"Zn": 1.36, "V": 2.22, "O": -1.23}, "mean_basin_volumes_Å3": {"Zn": 9.6, "V": 6.7, "O": 12.0}}, "ground_state": {"method": "r²SCAN+U", "program": "our DFT code", "energy_above_hull_meV_per_atom": 19, "magnetic_order": "antiferromagnetic"}, "run_times": {"this_property": ["Our DFT code, r²SCAN+U single point with Bader charges (28 atoms, 150 k-points, spin-polarised): 95 s on 16 vCPUs (AMD EPYC)."]}}